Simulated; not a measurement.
{"formula": "Ag2SeF6", "space_group": "C2/m", "property": "Seebeck coefficient against doping and temperature", "of": {"carriers": "holes"}, "method": {"name": "Boltzmann equation at a constant relaxation time, on HSE06's bands with spin–orbit coupling, as our own script fitted them to its levels and r²SCAN's", "program": "The DFT code and BoltzTraP2 26.3.1", "known_error": "In our only tests with gaps over 1 eV in r²SCAN, on three oxides and TiCoSb, whose gaps reach 2.2 eV, it fell short of all 14 measured coefficients, typically by a third."}, "notes": ["BoltzTraP2 interpolated the bands from 356 k-points that symmetry leaves distinct, and misses further points near the edges by about 1 meV.", "Each mass is that of one parabolic band with as many holes and the same conductivity or Seebeck coefficient.", "The values without an axis are for grains of all orientations side by side. In so low a symmetry the axes are the conductivity's principal ones, which are found anew at each doping and temperature.", "While one sign of carrier conducts, the coefficient depends on how the relaxation time changes with energy, and not on its length. The second set of values has scattering in proportion to the density of states, which in doped crystals missed measurements by more, nearly always falling short, and sometimes had the wrong sign.", "Doping only moves the Fermi level in the static crystal's bands, which is crude at 10²¹ per cm³. Phonon drag and polarons are left out, and whether the crystal can be so doped or so heated isn't calculated.", "The remaining notes are on the crystal's structure and ground state.", "r²SCAN puts Cu's and Ag's filled d levels too high, so such a compound's gap is typically 1 to 2 eV too narrow, and can close."], "caution": "Some of these results are doubtful; see the notes after them.", "structure": {"cell": {"a": 6.747, "b": 7.323, "c": 5.803, "beta": 113.77}, "sites": [["Ag", "4i", 0.3525, 0, 0.6293], ["Se", "2a", 0, 0, 0], ["F", "4i", 0.2938, 0, 0.0199], ["F", "8j", 0.0867, 0.1786, 0.2724]], "relaxed_in": "r²SCAN", "starting_structure": "a calculated one from the Alexandria database"}, "values": {"net_doping_per_cm3": [1e+18, 1e+19, 1e+20, 1e+21], "seebeck_coefficient_microvolt_per_K": {"300 K": [588, 391, 202, 65], "600 K": [684, 486, 292, 126], "900 K": [742, 544, 348, 167]}, "seebeck_coefficient_with_scattering_by_density_of_states_microvolt_per_K": {"300 K": [535, 338, 155, 23], "600 K": [625, 428, 234, 82], "900 K": [688, 490, 295, 132]}, "seebeck_coefficient_by_axis_microvolt_per_K": {"best conducting": {"300 K": [590, 393, 204, 70], "600 K": [689, 491, 296, 131], "900 K": [748, 549, 353, 171]}, "second": {"300 K": [590, 393, 205, 70], "600 K": [691, 494, 299, 134], "900 K": [752, 553, 357, 176]}, "third": {"300 K": [578, 380, 190, 34], "600 K": [652, 454, 258, 76], "900 K": [696, 498, 301, 116]}}, "conductivity_over_relaxation_time_1e18_per_ohm_m_s": {"300 K": [0.016, 0.16, 1.6, 14], "600 K": [0.015, 0.15, 1.5, 13], "900 K": [0.014, 0.14, 1.4, 13]}, "conductivity_over_relaxation_time_by_axis_1e18_per_ohm_m_s": {"best conducting": {"300 K": [0.029, 0.29, 2.9, 27], "600 K": [0.028, 0.28, 2.8, 26], "900 K": [0.027, 0.27, 2.7, 26]}, "second": {"300 K": [0.011, 0.11, 1.1, 10], "600 K": [0.01, 0.1, 1.0, 9.9], "900 K": [0.01, 0.1, 1.0, 9.9]}, "third": {"300 K": [0.0078, 0.078, 0.75, 5.1], "600 K": [0.0063, 0.062, 0.6, 4.2], "900 K": [0.0049, 0.049, 0.47, 3.6]}}, "fermi_level_below_the_valence_band_top_eV": {"300 K": [-0.11, -0.05, 0.02, 0.16], "600 K": [-0.28, -0.16, -0.04, 0.14], "900 K": [-0.47, -0.29, -0.11, 0.11]}, "conductivity_mass_in_electron_masses": {"300 K": [1.8, 1.8, 1.8, 2.0], "600 K": [1.9, 1.9, 1.9, 2.1], "900 K": [2.0, 2.0, 2.0, 2.1]}, "seebeck_mass_in_electron_masses": {"300 K": [2.1, 2.1, 2.1, 2.2], "600 K": [2.2, 2.2, 2.2, 2.4], "900 K": [2.3, 2.3, 2.3, 2.4]}, "highest_power_factor_over_relaxation_time_1e10_W_per_m_K2_s": {"300 K": 7.2, "600 K": 21, "900 K": 37}, "doping_at_that_power_factor_per_cm3": {"300 K": 3e+20, "600 K": 1e+21, "900 K": 1e+21}, "seebeck_coefficient_at_that_power_factor_microvolt_per_K": {"300 K": 131, "600 K": 126, "900 K": 167}, "gap_of_these_bands_eV": 3.88}, "ground_state": {"method": "r²SCAN", "program": "dft", "energy_above_hull_meV_per_atom": 56, "magnetic_order": "none"}, "notes_on_the_results": {"notes": ["The bands are r²SCAN's, corrected by a fit to HSE06's own levels at 45 k-points. Near the edges the fit misses a point that is left out of it by about 4 meV, on average.", "The bands have a gap of 3.88 eV, against a gap of 2.70 eV in r²SCAN with spin–orbit coupling.", "Within 0.3 eV of their top, the valence bands have maxima at the zone-boundary point k = (1, 0, −0.5) (one valley). Here k is in the reciprocal axes of the conventional cell. Valleys with a barrier of under 15 meV between them count as one.", "The highest power factor is sought among the dopings of 10¹⁷ to 10²¹ per cm³ that give the coefficient the carriers' own sign, and leave the Fermi level within 0.5 eV of the gap. At 600 and 900 K it is still rising at one of those limits."]}, "run_times": {"this_property": ["r²SCAN+SOC single point with band energies, 5 runs (9 atoms, 100 k-points): from 5 s (bands at 15 k-points) to 18 s (bands at 149 k-points) on 16 vCPUs (AMD EPYC), summing to 55 s.", "Gaussian-process model of a hybrid's correction to the bands, 3 runs: 1 to 2 s each on 4 vCPUs, summing to 4 s.", "HSE06+SOC single point with band energies, 2 runs (9 atoms, 45 k-points, light settings): 41 s (bands at 18 k-points) and 66 s (bands at 12 k-points) on 16 vCPUs.", "BoltzTraP2, band interpolation and Boltzmann transport (9 atoms, 7 bands, 356 irreducible k-points): 4 s on 4 vCPUs (AMD EPYC).", "BoltzTraP2, band interpolation and search for valleys (9 atoms, 7 bands, 356 irreducible k-points): 2 s on 4 vCPUs (AMD EPYC).", "Together these used 44 vCPU-minutes."]}}